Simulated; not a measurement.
{"formula": "Hf4Ru3Zn", "space_group": "Pmmm", "property": "electric field gradients and quadrupole couplings", "method": {"name": "r²SCAN", "program": "dft", "known_error": "In our tests on 74 crystals, 83 quadrupole couplings of various elements lay typically 10% from the measured ones, and within 25% four times in five, though small ones can be far off."}, "notes": ["The gradients are for atoms at rest. Vzz is the tensor's principal value of largest size. A coupling is the size of eQVzz/h, for the isotope's tabulated quadrupole moment Q (Stone, IAEA, INDC(NDS)-0833, 2021). A site's number counts its element's sites in the structure's order.", "Spin–orbit coupling is left out, which can move the gradients at and beside Hf. In our tests it moved some heavy elements' by next to nothing, and Bi's in Bi₂Se₃ by over half."], "caution": "Some of these results are doubtful; see the notes after them.", "structure": {"cell": {"a": 3.232, "b": 4.595, "c": 9.207}, "sites": [["Hf", "1a", 0, 0, 0], ["Hf", "1c", 0, 0, 0.5], ["Hf", "2r", 0, 0.5, 0.2461], ["Ru", "1f", 0.5, 0.5, 0], ["Ru", "2s", 0.5, 0, 0.2497], ["Zn", "1h", 0.5, 0.5, 0.5]], "relaxed_in": "r²SCAN", "starting_structure": "a calculated one from the Alexandria database"}, "values": {"sites": {"Hf1": {"Vzz_1e21_V_per_m2": 1.81, "asymmetry": 0.22, "isotope": "177Hf", "quadrupole_coupling_size_MHz": 147, "highest_NQR_line_MHz": 31.4}, "Hf2": {"Vzz_1e21_V_per_m2": -19.5, "asymmetry": 0.91, "isotope": "177Hf", "quadrupole_coupling_size_MHz": 1590, "highest_NQR_line_MHz": 310}, "Hf3": {"Vzz_1e21_V_per_m2": -10.1, "asymmetry": 0.71, "isotope": "177Hf", "quadrupole_coupling_size_MHz": 822, "highest_NQR_line_MHz": 167}, "Ru1": {"Vzz_1e21_V_per_m2": -0.17, "asymmetry": 0.31, "isotope": "101Ru", "quadrupole_coupling_size_MHz": 1.91, "highest_NQR_line_MHz": 0.563}, "Ru2": {"Vzz_1e21_V_per_m2": -0.83, "asymmetry": 0.49, "isotope": "101Ru", "quadrupole_coupling_size_MHz": 9.18, "highest_NQR_line_MHz": 2.64}, "Zn": {"Vzz_1e21_V_per_m2": -1.97, "asymmetry": 0.07, "Vzz_axis": "along a", "isotope": "67Zn", "quadrupole_coupling_size_MHz": 5.82, "highest_NQR_line_MHz": 1.74}}}, "ground_state": {"method": "r²SCAN", "program": "dft", "energy_above_hull_meV_per_atom": 24, "magnetic_order": "none"}, "notes_on_the_results": {"notes": ["At Hf1, Hf2, Hf3, Ru1 and Ru2, a coarser mesh of k-points may change the gradient by up to a quarter, or by 0.04 × 10²¹ V/m² where it is small.", "Where the asymmetry is near 1, Vzz's sign and axis say little."]}, "run_times": {"this_property": ["r²SCAN single point with electric field gradients, 2 runs (8 atoms): 21 s (1,300 k-points) and 44 s (2,808 k-points) on 16 vCPUs (AMD EPYC)."]}}